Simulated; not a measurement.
{"material": "Hf0.5Zr0.5O2 with La on 6.25% of the cation sites, Ge on 3.12% of the cation sites and compensating vacancies on 1.56% of the O sites, stress-free", "series": ["Hf0.5Zr0.5O2 with 2 X on cation sites, 1 Ge on cation sites and 1 anion vacancy, in a cell of 32 formula units, stress-free: the element X changes", "Hf0.5Zr0.5O2 with 2 La on cation sites, 1 X on cation sites and 1 anion vacancy, in a cell of 32 formula units, stress-free: the element X changes", "Fluorite oxides with 2 La on cation sites, 1 Ge on cation sites and 1 anion vacancy, in a cell of 32 formula units, stress-free: the host changes", "Hf0.5Zr0.5O2 with 2n La on cation sites, n Ge on cation sites and n anion vacancies, in a cell of 32 formula units, stress-free: the number n changes"], "method": "Plane-wave PAW DFT in our DFT code, with static nuclei, in a neutral periodic cell of 32 formula units, Zr15Hf14La2GeO63. Structures were searched with the learned potential PET-MAD, which also proposed the steps, and relaxed on r²SCAN+rVV10's forces at the k-point (¼, ¼, ¼). Values in r²SCAN, PBEsol and LDA are each relaxed again in that functional, on its own lattice, and HSE06's are single points on the r²SCAN+rVV10 structures. Energies, gaps and charges are taken on four k-points that include Γ, after a search for lower electronic states, which also tries spin in the main method, and in the others if the gap is narrow. A gap is between the last filled and the first empty level there, a defect's included. The smooth cutoff is centred at 570 eV, or 510 eV in HSE06. The cell's edges are free and its angles held, but for the monoclinic phase's own. The polar phase's long axis is a, its polar and spacer layers alternate along b, and its polar axis is c. Space groups are those of the pure oxides. Each phase was tested for a plateau by relaxing its atoms further, towards 0.001 eV/Å, and then its cell if they moved, and any fall of over 0.5 meV per formula unit was kept. The cations are in one fixed quasi-random arrangement. Coordinations are Hoppe's effective ones, with their weighted bond lengths. PET-MAD tried each compensating vacancy or guest anion on each site in turn, separately in each stress-free phase. The search for the tetragonal phase leans against forms in which Hf and Zr lose their eighth bond, and of two searches for a sevenfold phase, one that keeps it whole is preferred to one that half collapses. Two cells' levels are lined up by the mean electrostatic potential at their O atoms. There is no vibrational, surface or interface energy.", "known_errors": ["The checks against measurements give mean differences, for r²SCAN+rVV10 unless another method is named. Our marks were set beforehand. A value's is in brackets, and changes between compositions or stresses have to be within 50% of their size, with 80% going the right way.", "The polar phase's lattice constants, against measured ones of HfO2 with Ce, Y or Zr and of ZrO2: 0.6% off on 16 values (mark 1%). This met our marks.", "The HSE06 gap, against a film of Hf0.5Zr0.5O2: 6% too high on 1 value (mark 10%). This met our marks.", "The tetragonal phase's energy over the monoclinic's at 0 K, against the heats of that change in hot HfO2 and ZrO2: 28% too high on 2 values (mark 30%); the change is 98% off. This missed our marks.", "Whether the dopants with which one lab found a high remanent polarisation (Y, La, Sr, Ba, Nd, Sm and Er) favour polar over monoclinic HfO2, at 6.25%, more than those with a low one (Al, Ga, In, Mg, Co and Ni): 42 of 42 pairs go the right way. This met our marks. The order within either group wasn't tested.", "Which way HfO2's phases move with more Y, Sr, Ba, Mg or Ce, against experiment: 5 of 6 go the right way. This met our marks. The wrong one is Mg's.", "Other dopants weren't checked, nor the effects of vacancies or strain.", "VASP's r²SCAN+rVV10 differs by 6% on 23 energies (of 36 meV per formula unit on average).", "In undoped crystals, on 33 energies (of 47 meV per formula unit on average), the differences from the RPA are 6% for r²SCAN+rVV10, 33% for r²SCAN, 13% for PBEsol, 35% for LDA and 50% for HSE06.", "A doped cell's stress-free phases are searched twice, the second time harder. So a lower form may remain.", "Another quasi-random arrangement of the dopants changed 84 energies between phases by 24% on average, and 28 meV per formula unit at most."], "energy_over_the_polar_phase_meV_per_formula_unit": {"monoclinic (P2₁/c)": {"r²SCAN+rVV10": -16.9, "r²SCAN": -29.0, "PBEsol": -30.6, "LDA": -21.3, "HSE06": -35.8, "methods_agree_on_the_sign": "yes"}, "antipolar orthorhombic (Pbca)": {"r²SCAN+rVV10": -13.1, "r²SCAN": -4.1, "PBEsol": -7.7, "LDA": -14.3, "HSE06": 3.7, "methods_agree_on_the_sign": "no"}, "tetragonal (P4₂/nmc)": {"r²SCAN+rVV10": -16.7, "r²SCAN": -10.1, "PBEsol": -15.5, "LDA": -30.1, "HSE06": -11.4, "methods_agree_on_the_sign": "yes"}}, "lowest_of_these": {"r²SCAN+rVV10": "monoclinic or tetragonal (within 2 meV)", "r²SCAN": "monoclinic", "PBEsol": "monoclinic", "LDA": "tetragonal", "HSE06": "monoclinic"}, "r²SCAN+rVV10_over_the_polar_phase_in_two_other_quasi_random_arrangements_searched_once_meV_per_formula_unit": [{"monoclinic": -18.3, "antipolar": -14.7, "tetragonal": -20.2}, {"monoclinic": -25.1, "antipolar": -2.9, "tetragonal": -30.1}], "changes": {"from": "Hf0.5Zr0.5O2, stress-free", "the monoclinic (P2₁/c) phase's energy over the polar phase's, in meV per formula unit": {"r²SCAN+rVV10": 22.0, "r²SCAN": 26.7, "PBEsol": 25.8, "LDA": 22.9, "HSE06": 29.8, "methods_agree_on_the_sign": "yes"}, "the antipolar orthorhombic (Pbca) phase's energy over the polar phase's, in meV per formula unit": {"r²SCAN+rVV10": 3.7, "r²SCAN": 8.9, "PBEsol": 6.3, "LDA": 1.6, "HSE06": 14.2, "methods_agree_on_the_sign": "too close to tell"}, "the tetragonal (P4₂/nmc) phase's energy over the polar phase's, in meV per formula unit": {"r²SCAN+rVV10": -70.6, "r²SCAN": -66.5, "PBEsol": -66.0, "LDA": -69.3, "HSE06": -65.6, "methods_agree_on_the_sign": "yes"}, "the polar phase's gap, in eV": {"r²SCAN+rVV10": -0.82, "r²SCAN": -0.79, "PBEsol": -0.86, "LDA": -0.88, "HSE06": -0.82, "methods_agree_on_the_sign": "yes"}, "the polar phase's last filled and first empty levels, in eV": {"HSE06": [0.05, -0.77]}}, "phases": {"polar orthorhombic (Pca2₁)": {"search": "PET-MAD relaxed 91 starts, of which 91 kept this phase, and r²SCAN+rVV10 refined 12.", "r²SCAN+rVV10": {"a_b_c_A": [5.285, 5.087, 5.114], "volume_per_cation_site_A3": 34.37, "by_element": {"La": {"coordination": 6.9, "bond_A": 2.391, "bader_charge_e": 2.15}, "Hf": {"coordination": 6.5, "bond_A": 2.127, "bader_charge_e": 2.72}, "Zr": {"coordination": 6.6, "bond_A": 2.145, "bader_charge_e": 2.69}, "Ge": {"coordination": 4.9, "bond_A": 1.863, "bader_charge_e": 2.45}, "O": {"coordination": 3.2, "bond_A": 2.127, "bader_charge_e": -1.35}}, "mean_anion_shifts_from_fluorite_A": {"tetragonal_along_a": 0.343, "polar_along_c": 0.243, "antipolar_along_c": 0.25}, "rms_shift_from_the_pure_phase_A": 0.18}, "r²SCAN": {"a_b_c_A": [5.303, 5.098, 5.128]}, "PBEsol": {"a_b_c_A": [5.274, 5.08, 5.107]}, "LDA": {"a_b_c_A": [5.224, 5.043, 5.066]}, "gap_eV": {"r²SCAN+rVV10": 3.76, "r²SCAN": 3.79, "PBEsol": 3.17, "LDA": 3.17, "HSE06": 4.9}, "lowest_sites_found": [{"what": "anion vacancy", "bonded_sites": ["Ge", "Hf", "Zr"], "nearest_dopant_A": 2.0}]}, "monoclinic (P2₁/c)": {"search": "PET-MAD relaxed 91 starts, of which 91 kept this phase, and r²SCAN+rVV10 refined 18.", "r²SCAN+rVV10": {"a_b_c_A": [5.32, 5.141, 5.206], "angles_deg": [90.0, 90.0, 98.6], "volume_per_cation_site_A3": 35.2, "by_element": {"La": {"coordination": 6.2, "bond_A": 2.361, "bader_charge_e": 2.14}, "Hf": {"coordination": 6.5, "bond_A": 2.121, "bader_charge_e": 2.71}, "Zr": {"coordination": 6.6, "bond_A": 2.141, "bader_charge_e": 2.68}, "Ge": {"coordination": 5.7, "bond_A": 1.934, "bader_charge_e": 2.52}, "O": {"coordination": 3.3, "bond_A": 2.129, "bader_charge_e": -1.35}}}, "r²SCAN": {"a_b_c_A": [5.355, 5.163, 5.204], "angles_deg": [90.0, 90.0, 98.7]}, "PBEsol": {"a_b_c_A": [5.322, 5.141, 5.197], "angles_deg": [90.0, 90.0, 98.9]}, "LDA": {"a_b_c_A": [5.262, 5.095, 5.166], "angles_deg": [90.0, 90.0, 98.9]}, "gap_eV": {"r²SCAN+rVV10": 3.9, "r²SCAN": 3.96, "PBEsol": 3.44, "LDA": 3.39, "HSE06": 4.96}, "last_filled_and_first_empty_levels'_shifts_from_the_polar_phase_eV": {"HSE06": [0.01, 0.07]}, "lowest_sites_found": [{"what": "anion vacancy", "bonded_sites": ["Hf", "La", "Zr"], "nearest_dopant_A": 2.1}]}, "antipolar orthorhombic (Pbca)": {"search": "PET-MAD relaxed 91 starts, of which 91 kept this phase, and r²SCAN+rVV10 refined 14.", "r²SCAN+rVV10": {"a_b_c_A": [5.249, 5.04, 5.101], "volume_per_cation_site_A3": 33.73, "by_element": {"La": {"coordination": 6.7, "bond_A": 2.4, "bader_charge_e": 2.14}, "Hf": {"coordination": 6.6, "bond_A": 2.127, "bader_charge_e": 2.72}, "Zr": {"coordination": 6.7, "bond_A": 2.15, "bader_charge_e": 2.69}, "Ge": {"coordination": 5.2, "bond_A": 1.906, "bader_charge_e": 2.49}, "O": {"coordination": 3.3, "bond_A": 2.131, "bader_charge_e": -1.35}}}, "r²SCAN": {"a_b_c_A": [5.259, 5.055, 5.116]}, "PBEsol": {"a_b_c_A": [5.242, 5.035, 5.094]}, "LDA": {"a_b_c_A": [5.201, 4.994, 5.052]}, "gap_eV": {"r²SCAN+rVV10": 4.15, "r²SCAN": 4.17, "PBEsol": 3.62, "LDA": 3.63, "HSE06": 5.26}, "last_filled_and_first_empty_levels'_shifts_from_the_polar_phase_eV": {"HSE06": [-0.05, 0.31]}, "lowest_sites_found": [{"what": "anion vacancy", "bonded_sites": ["Hf", "Hf", "La"], "nearest_dopant_A": 2.0}]}, "tetragonal (P4₂/nmc)": {"search": "PET-MAD relaxed 99 starts, of which 97 kept this phase, and r²SCAN+rVV10 refined 18.", "r²SCAN+rVV10": {"a_b_c_A": [5.108, 5.187, 5.108], "volume_per_cation_site_A3": 33.84, "by_element": {"La": {"coordination": 7.8, "bond_A": 2.428, "bader_charge_e": 2.16}, "Hf": {"coordination": 6.7, "bond_A": 2.142, "bader_charge_e": 2.73}, "Zr": {"coordination": 6.5, "bond_A": 2.145, "bader_charge_e": 2.69}, "Ge": {"coordination": 4.0, "bond_A": 1.784, "bader_charge_e": 2.5}, "O": {"coordination": 3.2, "bond_A": 2.13, "bader_charge_e": -1.36}}, "rms_shift_from_the_pure_phase_A": 0.22, "share_of_Hf_and_Zr_with_eight_bonds_of_those_that_vacancies_allow": 0.91}, "r²SCAN": {"a_b_c_A": [5.119, 5.21, 5.12]}, "PBEsol": {"a_b_c_A": [5.102, 5.172, 5.099]}, "LDA": {"a_b_c_A": [5.061, 5.115, 5.059]}, "gap_eV": {"r²SCAN+rVV10": 4.65, "r²SCAN": 4.65, "PBEsol": 4.13, "LDA": 4.14, "HSE06": 5.81}, "last_filled_and_first_empty_levels'_shifts_from_the_polar_phase_eV": {"HSE06": [-0.13, 0.78]}, "lowest_sites_found": [{"what": "anion vacancy", "bonded_sites": ["Hf", "Hf", "Hf", "Hf"], "nearest_dopant_A": 4.3}]}, "non-polar orthorhombic (Pbcn)": {"search": "PET-MAD relaxed 171 starts, of which 89 kept this phase, and r²SCAN+rVV10 refined 9.", "not_found": "In r²SCAN+rVV10 it relaxed to a structure nearer to the polar phase. It ended 0.15 Å rms from the pure polar phase, with 0 atoms over 0.7 Å from its sites, and 10% of the way to the antipolar phase. That end lies at +1.9 meV per formula unit from the polar phase."}}, "r²SCAN+rVV10_structure_of_the_polar_phase": {"cell_A": [[10.569, 0.0, 0.0], [0.0, 10.173, 0.0], [0.0, 0.0, 10.228]], "fractional_positions": {"La": "0.0107 0.0018 0.0008; 0.4979 0.4942 0.4940", "Hf": "0.0171 0.0100 0.4991; 0.9848 0.2419 0.7478; 0.0067 0.5044 0.5127; 0.9792 0.7484 0.2540; 0.2666 0.2392 0.4935; 0.2617 0.7486 0.5030; 0.5058 0.2332 0.2506; 0.4879 0.2386 0.7526; 0.5195 0.5092 0.9946; 0.4871 0.7431 0.2438; 0.7347 0.0097 0.7492; 0.7710 0.2485 0.0018; 0.7696 0.2380 0.5007; 0.7684 0.7356 0.9937", "Zr": "0.9898 0.2470 0.2530; 0.0214 0.5092 0.0016; 0.9837 0.7415 0.7468; 0.2400 0.0117 0.2508; 0.2359 0.0089 0.7435; 0.2634 0.2368 0.9838; 0.2370 0.5113 0.7475; 0.2738 0.7384 0.0007; 0.5198 0.0056 0.9996; 0.5140 0.9999 0.5004; 0.4869 0.7428 0.7473; 0.7414 0.0081 0.2501; 0.7360 0.5110 0.2477; 0.7349 0.5083 0.7492; 0.7599 0.7414 0.4999", "Ge": "0.1932 0.5336 0.2860", "O": "0.1477 0.1568 0.1304; 0.1207 0.1486 0.3763; 0.1325 0.1469 0.6202; 0.1276 0.1547 0.8635; 0.1009 0.4140 0.1913; 0.1790 0.4220 0.4357; 0.0698 0.4098 0.6822; 0.1897 0.4117 0.9310; 0.1455 0.6464 0.1420; 0.0974 0.6457 0.3860; 0.1320 0.6459 0.6278; 0.1178 0.6410 0.8802; 0.0780 0.9073 0.2025; 0.1849 0.9151 0.4358; 0.0669 0.9107 0.6758; 0.1970 0.8990 0.9129; 0.3911 0.1361 0.1230; 0.3733 0.0923 0.3765; 0.3859 0.1168 0.6202; 0.3693 0.1029 0.8711; 0.3955 0.3340 0.3729; 0.3284 0.3526 0.6576; 0.4297 0.3432 0.9247; 0.4044 0.6199 0.1114; 0.3332 0.6181 0.3489; 0.3720 0.6209 0.6272; 0.3704 0.6061 0.8703; 0.3296 0.8577 0.1662; 0.4340 0.8290 0.4271; 0.3262 0.8537 0.6661; 0.4416 0.8410 0.9235; 0.6458 0.1418 0.1244; 0.6192 0.1367 0.3777; 0.6372 0.1449 0.6252; 0.6134 0.1430 0.8768; 0.5634 0.4034 0.1681; 0.6827 0.3871 0.4060; 0.5767 0.4011 0.6941; 0.6878 0.4098 0.9310; 0.6437 0.6407 0.1210; 0.6173 0.6488 0.3653; 0.6349 0.6466 0.6282; 0.6200 0.6449 0.8740; 0.5732 0.9103 0.1779; 0.6824 0.9087 0.4274; 0.5693 0.9121 0.6791; 0.6886 0.9104 0.9278; 0.8819 0.1233 0.1371; 0.8715 0.1086 0.3782; 0.8868 0.1054 0.6250; 0.8560 0.1231 0.8666; 0.8367 0.3594 0.1681; 0.9347 0.3426 0.4272; 0.8263 0.3470 0.6674; 0.9440 0.3392 0.9303; 0.8938 0.6146 0.1248; 0.8599 0.6062 0.3768; 0.8813 0.6094 0.6258; 0.8685 0.5933 0.8758; 0.8266 0.8504 0.1654; 0.9284 0.8451 0.4271; 0.8174 0.8447 0.6764; 0.9276 0.8208 0.9168"}}, "run_times": ["one phase's search with PET-MAD, and its r²SCAN+rVV10 relaxations in our DFT code, 20 runs (95 atoms): 547 to 1,935 s each on 8 vCPUs (AMD EPYC, Intel Xeon).", "tighter r²SCAN+rVV10 relaxations of the phases in our DFT code, 12 runs (95 atoms): 53 to 281 s each on 8 vCPUs (AMD EPYC, Intel Xeon).", "r²SCAN+rVV10 single points in our DFT code, with a search for lower electronic states and Bader charges (95 atoms): 1,188 s on 8 vCPUs (AMD EPYC).", "the phases, bands and saddle relaxed again in r²SCAN, in our DFT code, with steps from PET-MAD (95 atoms): 1,358 s on 8 vCPUs (AMD EPYC).", "tighter r²SCAN relaxations of the phases in our DFT code (95 atoms): 147 s on 8 vCPUs (AMD EPYC).", "r²SCAN single points in our DFT code, with a search for lower electronic states (95 atoms): 1,048 s on 8 vCPUs (AMD EPYC 9755).", "the phases, bands and saddle relaxed again in PBEsol, in our DFT code, with steps from PET-MAD (95 atoms): 1,282 s on 8 vCPUs (AMD EPYC).", "tighter PBEsol relaxations of the phases in our DFT code (95 atoms): 157 s on 8 vCPUs (AMD EPYC).", "PBEsol single points in our DFT code, with a search for lower electronic states (95 atoms): 229 s on 8 vCPUs (AMD EPYC 9755).", "the phases, bands and saddle relaxed again in LDA, in our DFT code, with steps from PET-MAD (95 atoms): 1,255 s on 8 vCPUs (AMD EPYC).", "tighter LDA relaxations of the phases in our DFT code (95 atoms): 121 s on 8 vCPUs (AMD EPYC).", "LDA single points in our DFT code, with a search for lower electronic states (95 atoms): 253 s on 8 vCPUs (AMD EPYC 9755).", "HSE06 single points in our DFT code, with a search for lower electronic states (95 atoms): 71 s on one H100.", "r²SCAN+rVV10 single points in our DFT code, with a search for lower electronic states, 2 runs (95 atoms): 204 to 598 s each on 8 vCPUs (AMD EPYC, Intel Xeon)."]}